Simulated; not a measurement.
{"formula": "SiC", "space_group": "P6_3mc", "property": "point defect", "of": {"defect": "interstitial Ni"}, "method": {"name": "HSE06 supercell at one k-point, with the atoms relaxed from where r²SCAN left them after a search in PBEsol, and corrected for its size, with r²SCAN's changes of energy in a larger supercell of 184 atoms", "program": "VASP 6.6.1, with our DFT code for the band gap and the permittivities, and pydefect 0.10.1 for the correction", "known_error": "Twelve levels of V to Ni in five semiconductors, none an oxide or halide, lay 0.2 eV too near the valence band on average and up to 0.75; those tests had no larger supercell and no relaxation in the hybrid. This method failed a later check on impurities of many sorts, though it would have passed without the cases in Ge. It missed 11 of 52 measured levels, and we allowed at most a fifth. With each missed one put at a band edge, it was off by 17% of the gap on average, and a guess of mid-gap by 24%. That leaves out 54 more, which it hadn't settled or hadn't been run for. Of the 33 in hosts other than Ge it missed 2, and was off by 9%, against that guess's 24%."}, "notes": ["Charges from +4 to 0 were calculated, in a supercell of 96 atoms whose images lie 10.1 Å apart. There, at one mean-value k-point, away from Γ, VASP relaxed 39 defect structures with PBEsol, and then, with r²SCAN, the best at each charge that the defect held. A relaxation stops, often at its first step in the second functional, once it is predicted to gain under 4 meV more in the first or 8 meV in the second, and that gain is counted. One that runs out of steps may have up to 50 meV left. The size correction (after Kumagai and Oba) uses a static permittivity of 9.8 to 10.4 by axis.", "Only its likeliest places were calculated, so a lower one may have been missed. Only the nearest neighbours are listed, so longer bonds may be left out.", "The remaining notes are on the crystal's structure and ground state.", "A crystal with this formula and space group has been made, but this one began from another, predicted structure, and needn't have the same arrangement of atoms.", "The gap in r²SCAN is typically 20 to 30% too narrow, by our tests."], "caution": "Some of these results are doubtful; see the notes after them.", "values": {"host_band_gap_eV": 3.14, "stable_charges": [2, 1, 0], "further_charges_may_be_stable": true, "transition_levels": [{"charges": "+2/+1", "above_valence_band_eV": 0.41, "below_conduction_band_eV": 2.74}, {"charges": "+1/0", "above_valence_band_eV": 0.67, "below_conduction_band_eV": 2.47}], "capture_of_a_carrier": {"charge_before": 1, "captures": "electron", "zero_phonon_line_eV": 2.47, "relaxation_energy_eV": 0.39, "mean_phonon_energy_meV": 92, "huang_rhys_factor": 4.2, "classical_barrier_to_nonradiative_capture_eV": 2.82, "emission_peak_if_radiative_eV": 2.09, "emission_width_at_300_K_eV": 0.46}}, "structure": {"cell": {"a": 3.078, "c": 10.076}, "sites": [["Si", "2a", 0, 0, 0], ["Si", "2b", "1/3", "2/3", 0.2501], ["C", "2a", 0, 0, 0.1874], ["C", "2b", "1/3", "2/3", 0.4381]], "relaxed_in": "r²SCAN", "starting_structure": "a calculated one from the Alexandria database"}, "ground_state": {"method": "r²SCAN", "program": "our DFT code", "energy_above_hull_meV_per_atom": 0, "magnetic_order": "none"}, "notes_on_the_results": {"notes": ["VASP then relaxed the perfect cell and four of the defect's structures in HSE06, on the same lattice. The perfect cell's atoms hardly moved. The valence-band top is the perfect cell's highest level, moved by r²SCAN's step from its k-point to the true top, and the gap of 3.1 eV is HSE06's by our DFT code.", "With r²SCAN, VASP also relaxed the states that are stable or nearly so in a larger supercell, of 184 atoms whose images lie 13.0 Å apart, and corrected them likewise. That changed their energies by −0.06 eV at +2, +0.03 eV at +1 and −0.01 eV at 0. HSE06 wasn't run in that cell, and its energies at those charges are given the same changes.", "As the Fermi level rises through the gap, the defect's charge goes from +2 to +1, then 0. (+2/+1) lies 0.41 eV above the valence-band top and 2.74 eV below the conduction-band bottom. (+1/0) lies 0.67 eV above the valence-band top and 2.47 eV below the conduction-band bottom. No negative state was found to be stable in the gap.", "Counting from the valence-band top, the study from r²SCAN's energies, in the same gap, has (+2/+1) at 0.30 eV; (+1/0) at 0.70 eV.", "At a charge of +2, with two unpaired electrons and 73% of the atoms' spin on one Ni, it has 6 C at 2.08 to 2.27 Å and 3 Si at 2.15 Å. At a charge of +1, with one unpaired electron and 72% of the atoms' spin on one Ni, it has 4 C at 1.93 to 2.02 Å and 6 Si at 2.25 to 2.36 Å. At a charge of 0, it has 4 C at 1.98 Å and 6 Si at 2.25 Å.", "The defect's own relaxation in HSE06 gained 0.05 eV at +4, 0.01 eV at +2, 0.01 eV at +1 and 0.01 eV at 0.", "At a charge of +1 the defect can capture an electron from the conduction-band bottom, which frees 2.47 eV. The atoms then move, by 0.9 amu^½ Å in mass-weighted distance, and give 0.39 eV to phonons, so the emission peaks at 2.09 eV. Of that relaxation, 0.10 eV is the correction for the cell's size, mostly for the ions' polarisation beyond it. The motion and its forces are only those within the cell. By the forces that set off that motion, the phonons' mean energy is 92 meV, and so the Huang–Rhys factor is 4.2. That makes the band 0.44 eV wide at half its height in the cold, and 0.46 eV at 300 K. The two states' parabolas cross 2.8 eV up, which is the classical barrier to capture without light. Any error in HSE06's gap passes into these energies. Stiff modes rule the phonons' mean energy, so the Huang–Rhys factor is a lower bound. This isn't the light of a transition within Ni's own d or f shells, which wasn't calculated. In our one test, HSE06 put the emission of C in GaN 0.6 eV too low.", "Where Ni has a partly filled d or f shell, its levels are less sure, since its starting structures and spins come from semilocal functionals, and a hybrid too can misplace such a shell. No run was made at a negative charge, since the search stops where PBEsol shows no level of the defect's own for more electrons, so such a state isn't ruled out.", "HSE06 often makes so wide a gap too narrow, by a few tenths of an eV or, in the widest, by over 2 eV, so levels may lie further from one edge or both than is given, and one just inside the true gap may be missed.", "The functionals r²SCAN, HSE06 and DD-RSH-CAM agree that this defect can turn positive (a donor level), and that it is stable at a charge of +2, +1 and 0. A level counts here however deep it is, and needn't dope the crystal. Further charges may be stable in each. Of the levels that can be compared, (+2/+1) differs most: r²SCAN, HSE06 and DD-RSH-CAM put it 10%, 13% and 41% of the way up their gaps, and differ by 31% of the gap. These results aren't independent: each hybrid starts from r²SCAN's structures and spins and tries no other charge, and r²SCAN takes HSE06's band edges.", "Across a series of dopants between the atoms in this crystal, r²SCAN, HSE06 and DD-RSH-CAM mostly agree on the trend of the levels that all three give as values. Among 19 dopants, 210 pairs of those levels have the same charges and lie at least 5% of the gap apart in some functional, and all three put 181 of these pairs in the same order. That leaves out any level that one of them doesn't settle, on which they may agree less. On whether a dopant can turn positive, negative, both or neither anywhere in the gap, they agree for 19 of the 19 whose stable charges all three give."]}, "run_times": {"this_property": ["Our DFT code, r²SCAN single point (8 atoms, 192 k-points): 10 s on 4 vCPUs (Intel Xeon).", "Our DFT code, HSE06 single point with band energies (8 atoms, 192 k-points, bands at 2 k-points): 10 s on 16 vCPUs (Intel Xeon).", "Our DFT code, r²SCAN single point with band energies (8 atoms, 300 k-points, bands at 4 k-points): 7 s on 4 vCPUs (Intel Xeon).", "Our DFT code, r²SCAN DFPT Γ-point phonons, permittivity and Born charges with their ground state (8 atoms, 192 k-points, further k-points of its own for the field's response): 13 s on 16 vCPUs (Intel Xeon).", "pydefect, finite-size charge corrections, 43 runs: 2 to 3 s each on 4 vCPUs, summing to 89 s.", "Its runs, timed or not, include those on the perfect crystal, and the semilocal search for the defect's structures."]}}